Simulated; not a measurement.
{"material": "amorphous Al₀.₇Mg₀.₃O₁.₃₅ on 4H-SiC", "family": "amorphous insulators on GaN and silicon carbide", "design": {"channel": "4H-SiC", "host": "Al", "guest": "Mg", "share": 0.3, "nitrogen": 0}, "what": "one periodic stack of amorphous Al₀.₇Mg₀.₃O₁.₃₅ and 4H-SiC(0001), with two interfaces", "formula": "Al34Mg15C120H24O78Si120", "method": "Quenched from the melt with the learned potential PET-MAD, and partly relaxed in r²SCAN with the channel's inner planes held. The barriers use this stack's line-up, HSE06 edges for the channel, and dielectric-dependent PBE0 edges for the vibrating glass. The channel is two mirrored halves, whose backs are capped with hydrogen and face each other across a gap.", "check_against_measurements": {"summary": "Barriers for holes were compared with 18 photoemission values from three groups, mostly of simple oxides on GaN. A change of insulator within one group's values was 0.63 eV off, against 1.03 eV for predicting no change, but among the metal oxides alone it was hardly better than predicting no change. Barriers for electrons failed the same check (1.6 eV off, no better than no change), and oxynitrides, the interface's own dipole and the other properties are unchecked.", "properties": {"barrier for holes": {"bar": "missed, with an error in a change of 0.63 eV, where 0.5 was allowed and predicting no change gives 1.03", "least_change_taken_as_resolved": "0.65 eV"}}, "failed": {"barrier for electrons": "an error in a change of 1.63 eV, against a bar of 0.50 and 1.60 for predicting no change"}}, "caveats": ["The hybrid's gaps of these glasses can miss those of real films by about 2 eV either way. Silica's is 9.9 eV against a measured 8.9 (Afanas'ev and Stesmans, 2000), and MgO's barriers on GaN are 2.3 eV for holes and 0.1 for electrons, against a measured 1.2 and 2.8 (Supardan and colleagues, 2019)."], "caution": "Some of these results are doubtful; see the notes after them.", "against_photoemission": "This very pair wasn't compared. In the check's Al₂O₃ on 4H-SiC, the insulator's conduction edge over the channel's valence edge is 0.82 eV below one group's measured value, and the barrier for holes is 0.71 eV above one group's measured value. This design may miss by another amount.", "quench_ps": 13.8, "barriers_ev": {"electrons": 1.437, "holes": 2.382}, "r2scan_gap_at_one_k_point_ev": 2.873, "largest_force_left_ev_angstrom": 0.095, "structure_from_learned_potential": {"lattice_angstrom": [[9.228, 5.328, 0.0], [-9.228, 5.328, 0.0], [0.0, 0.0, 44.757]], "sites_fractional": [["Si", 0.9929, 0.4986, 0.6139], ["Si", 0.1648, 0.8371, 0.6127], ["Si", 0.9963, 0.0031, 0.6114], ["Si", 0.167, 0.3402, 0.6145], ["Si", 0.3344, 0.6657, 0.6147], ["Si", 0.3269, 0.1657, 0.6105], ["Si", 0.4968, 0.5032, 0.6117], ["Si", 0.6707, 0.8348, 0.6126], ["Si", 0.4959, 0.9981, 0.6126], ["Si", 0.6627, 0.3315, 0.6106], ["Si", 0.83, 0.6653, 0.6128], ["Si", 0.8288, 0.1648, 0.6116], ["C", 0.1652, 0.6672, 0.6011], ["C", 0.3306, 0.9999, 0.5977], ["C", 0.1629, 0.1704, 0.5982], ["C", 0.3314, 0.5022, 0.5983], ["C", 0.4996, 0.8321, 0.5995], ["C", 0.4963, 0.334, 0.5984], ["C", 0.6658, 0.6668, 0.5983], ["C", 0.8317, 0.0014, 0.5974], ["C", 0.6627, 0.1649, 0.598], ["C", 0.8305, 0.5002, 0.5981], ["C", 0.9971, 0.8339, 0.599], ["C", 0.9973, 0.3345, 0.5994], ["Si", 0.1666, 0.6666, 0.557], ["Si", 0.3328, 0.9997, 0.5558], ["Si", 0.1657, 0.1678, 0.556], ["Si", 0.3328, 0.5006, 0.5562], ["Si", 0.4998, 0.8326, 0.5567], ["Si", 0.4993, 0.3336, 0.5558], ["Si", 0.6665, 0.6667, 0.556], ["Si", 0.8331, 0.0003, 0.5556], ["Si", 0.666, 0.1661, 0.5558], ["Si", 0.8332, 0.5002, 0.5559], ["Si", 0.9995, 0.8333, 0.5562], ["Si", 0.9998, 0.3337, 0.5566], ["C", 0.1667, 0.5, 0.5421], ["C", 0.3333, 0.8333, 0.5421], ["C", 0.1667, 1.0, 0.5421], ["C", 0.3333, 0.3333, 0.5421], ["C", 0.5, 0.6667, 0.5421], ["C", 0.5, 0.1667, 0.5421], ["C", 0.6667, 0.5, 0.5421], ["C", 0.8333, 0.8333, 0.5421], ["C", 0.6667, 1.0, 0.5421], ["C", 0.8333, 0.3333, 0.5421], ["C", 0.0, 0.6667, 0.5421], ["C", 0.0, 0.1667, 0.5421], ["Si", 0.1667, 0.5, 0.4998], ["Si", 0.3333, 0.8333, 0.4998], ["Si", 0.1667, 1.0, 0.4998], ["Si", 0.3333, 0.3333, 0.4998], ["Si", 0.5, 0.6667, 0.4998], ["Si", 0.5, 0.1667, 0.4998], ["Si", 0.6667, 0.5, 0.4998], ["Si", 0.8333, 0.8333, 0.4998], ["Si", 0.6667, 1.0, 0.4998], ["Si", 0.8333, 0.3333, 0.4998], ["Si", 0.0, 0.6667, 0.4998], ["Si", 0.0, 0.1667, 0.4998], ["C", 0.1667, 0.6667, 0.4857], ["C", 0.3333, 0.0, 0.4857], ["C", 0.1667, 0.1667, 0.4857], ["C", 0.3333, 0.5, 0.4857], ["C", 0.5, 0.8333, 0.4857], ["C", 0.5, 0.3333, 0.4857], ["C", 0.6667, 0.6667, 0.4857], ["C", 0.8333, 0.0, 0.4857], ["C", 0.6667, 0.1667, 0.4857], ["C", 0.8333, 0.5, 0.4857], ["C", 0.0, 0.8333, 0.4857], ["C", 0.0, 0.3333, 0.4857], ["Si", 0.1667, 0.6667, 0.4435], ["Si", 0.3333, 0.0, 0.4435], ["Si", 0.1667, 0.1667, 0.4435], ["Si", 0.3333, 0.5, 0.4435], ["Si", 0.5, 0.8333, 0.4435], ["Si", 0.5, 0.3333, 0.4435], ["Si", 0.6667, 0.6667, 0.4435], ["Si", 0.8333, 0.0, 0.4435], ["Si", 0.6667, 0.1667, 0.4435], ["Si", 0.8333, 0.5, 0.4435], ["Si", 0.0, 0.8333, 0.4435], ["Si", 0.0, 0.3333, 0.4435], ["C", 1.0, 0.5, 0.4296], ["C", 0.1667, 0.8333, 0.4296], ["C", 0.0, 0.0, 0.4296], ["C", 0.1667, 0.3333, 0.4296], ["C", 0.3333, 0.6667, 0.4296], ["C", 0.3333, 0.1667, 0.4296], ["C", 0.5, 0.5, 0.4296], ["C", 0.6667, 0.8333, 0.4296], ["C", 0.5, 1.0, 0.4296], ["C", 0.6667, 0.3333, 0.4296], ["C", 0.8333, 0.6667, 0.4296], ["C", 0.8333, 0.1667, 0.4296], ["Si", 1.0, 0.5, 0.3873], ["Si", 0.1667, 0.8333, 0.3873], ["Si", 0.0, 0.0, 0.3873], ["Si", 0.1667, 0.3333, 0.3873], ["Si", 0.3333, 0.6667, 0.3873], ["Si", 0.3333, 0.1667, 0.3873], ["Si", 0.5, 0.5, 0.3873], ["Si", 0.6667, 0.8333, 0.3873], ["Si", 0.5, 1.0, 0.3873], ["Si", 0.6667, 0.3333, 0.3873], ["Si", 0.8333, 0.6667, 0.3873], ["Si", 0.8333, 0.1667, 0.3873], ["C", 0.1667, 0.6667, 0.3732], ["C", 0.3333, 0.0, 0.3732], ["C", 0.1667, 0.1667, 0.3732], ["C", 0.3333, 0.5, 0.3732], ["C", 0.5, 0.8333, 0.3732], ["C", 0.5, 0.3333, 0.3732], ["C", 0.6667, 0.6667, 0.3732], ["C", 0.8333, 0.0, 0.3732], ["C", 0.6667, 0.1667, 0.3732], ["C", 0.8333, 0.5, 0.3732], ["C", 0.0, 0.8333, 0.3732], ["C", 0.0, 0.3333, 0.3732], ["H", 0.1667, 0.6667, 0.3493], ["H", 0.3333, 0.0, 0.3493], ["H", 0.1667, 0.1667, 0.3493], ["H", 0.3333, 0.5, 0.3493], ["H", 0.5, 0.8333, 0.3493], ["H", 0.5, 0.3333, 0.3493], ["H", 0.6667, 0.6667, 0.3493], ["H", 0.8333, 0.0, 0.3493], ["H", 0.6667, 0.1667, 0.3493], ["H", 0.8333, 0.5, 0.3493], ["H", 0.0, 0.8333, 0.3493], ["H", 0.0, 0.3333, 0.3493], ["Si", 0.0017, 0.5123, 0.9983], ["Si", 0.1744, 0.8398, 0.9998], ["Si", 0.0093, 0.0113, 0.998], ["Si", 0.1721, 0.3413, 0.0008], ["Si", 0.3434, 0.6683, 0.9999], ["Si", 0.3355, 0.174, 0.0011], ["Si", 0.51, 0.5055, 0.0009], ["Si", 0.6715, 0.8352, 0.0012], ["Si", 0.5069, 0.9984, 0.0], ["Si", 0.6615, 0.3278, 0.0003], ["Si", 0.8412, 0.679, 0.0025], ["Si", 0.8301, 0.1691, 0.998], ["C", 0.1728, 0.6707, 0.0128], ["C", 0.3404, 0.006, 0.0126], ["C", 0.17, 0.1728, 0.0148], ["C", 0.3409, 0.5033, 0.0145], ["C", 0.5044, 0.8344, 0.015], ["C", 0.5022, 0.3366, 0.0149], ["C", 0.6718, 0.6708, 0.0154], ["C", 0.8386, 0.0055, 0.0123], ["C", 0.6676, 0.167, 0.0146], ["C", 0.8318, 0.5024, 0.0129], ["C", 0.01, 0.8435, 0.0143], ["C", 0.0001, 0.34, 0.0117], ["Si", 0.1675, 0.6669, 0.0558], ["Si", 0.3345, 0.0009, 0.0559], ["Si", 0.1668, 0.1673, 0.0566], ["Si", 0.3348, 0.5005, 0.0565], ["Si", 0.5006, 0.8335, 0.0567], ["Si", 0.5001, 0.3339, 0.0569], ["Si", 0.667, 0.6671, 0.0571], ["Si", 0.8347, 0.0015, 0.0555], ["Si", 0.6668, 0.1664, 0.0565], ["Si", 0.833, 0.4999, 0.056], ["Si", 0.0022, 0.8359, 0.0564], ["Si", 0.9994, 0.3345, 0.0554], ["C", 0.1667, 0.5, 0.0702], ["C", 0.3333, 0.8333, 0.0702], ["C", 0.1667, 1.0, 0.0702], ["C", 0.3333, 0.3333, 0.0702], ["C", 0.5, 0.6667, 0.0702], ["C", 0.5, 0.1667, 0.0702], ["C", 0.6667, 0.5, 0.0702], ["C", 0.8333, 0.8333, 0.0702], ["C", 0.6667, 1.0, 0.0702], ["C", 0.8333, 0.3333, 0.0702], ["C", 0.0, 0.6667, 0.0702], ["C", 0.0, 0.1667, 0.0702], ["Si", 0.1667, 0.5, 0.1125], ["Si", 0.3333, 0.8333, 0.1125], ["Si", 0.1667, 1.0, 0.1125], ["Si", 0.3333, 0.3333, 0.1125], ["Si", 0.5, 0.6667, 0.1125], ["Si", 0.5, 0.1667, 0.1125], ["Si", 0.6667, 0.5, 0.1125], ["Si", 0.8333, 0.8333, 0.1125], ["Si", 0.6667, 1.0, 0.1125], ["Si", 0.8333, 0.3333, 0.1125], ["Si", 0.0, 0.6667, 0.1125], ["Si", 0.0, 0.1667, 0.1125], ["C", 0.1667, 0.6667, 0.1266], ["C", 0.3333, 0.0, 0.1266], ["C", 0.1667, 0.1667, 0.1266], ["C", 0.3333, 0.5, 0.1266], ["C", 0.5, 0.8333, 0.1266], ["C", 0.5, 0.3333, 0.1266], ["C", 0.6667, 0.6667, 0.1266], ["C", 0.8333, 0.0, 0.1266], ["C", 0.6667, 0.1667, 0.1266], ["C", 0.8333, 0.5, 0.1266], ["C", 0.0, 0.8333, 0.1266], ["C", 0.0, 0.3333, 0.1266], ["Si", 0.1667, 0.6667, 0.1688], ["Si", 0.3333, 0.0, 0.1688], ["Si", 0.1667, 0.1667, 0.1688], ["Si", 0.3333, 0.5, 0.1688], ["Si", 0.5, 0.8333, 0.1688], ["Si", 0.5, 0.3333, 0.1688], ["Si", 0.6667, 0.6667, 0.1688], ["Si", 0.8333, 0.0, 0.1688], ["Si", 0.6667, 0.1667, 0.1688], ["Si", 0.8333, 0.5, 0.1688], ["Si", 0.0, 0.8333, 0.1688], ["Si", 0.0, 0.3333, 0.1688], ["C", 1.0, 0.5, 0.1827], ["C", 0.1667, 0.8333, 0.1827], ["C", 0.0, 0.0, 0.1827], ["C", 0.1667, 0.3333, 0.1827], ["C", 0.3333, 0.6667, 0.1827], ["C", 0.3333, 0.1667, 0.1827], ["C", 0.5, 0.5, 0.1827], ["C", 0.6667, 0.8333, 0.1827], ["C", 0.5, 1.0, 0.1827], ["C", 0.6667, 0.3333, 0.1827], ["C", 0.8333, 0.6667, 0.1827], ["C", 0.8333, 0.1667, 0.1827], ["Si", 1.0, 0.5, 0.225], ["Si", 0.1667, 0.8333, 0.225], ["Si", 0.0, 0.0, 0.225], ["Si", 0.1667, 0.3333, 0.225], ["Si", 0.3333, 0.6667, 0.225], ["Si", 0.3333, 0.1667, 0.225], ["Si", 0.5, 0.5, 0.225], ["Si", 0.6667, 0.8333, 0.225], ["Si", 0.5, 1.0, 0.225], ["Si", 0.6667, 0.3333, 0.225], ["Si", 0.8333, 0.6667, 0.225], ["Si", 0.8333, 0.1667, 0.225], ["C", 0.1667, 0.6667, 0.2391], ["C", 0.3333, 0.0, 0.2391], ["C", 0.1667, 0.1667, 0.2391], ["C", 0.3333, 0.5, 0.2391], ["C", 0.5, 0.8333, 0.2391], ["C", 0.5, 0.3333, 0.2391], ["C", 0.6667, 0.6667, 0.2391], ["C", 0.8333, 0.0, 0.2391], ["C", 0.6667, 0.1667, 0.2391], ["C", 0.8333, 0.5, 0.2391], ["C", 0.0, 0.8333, 0.2391], ["C", 0.0, 0.3333, 0.2391], ["H", 0.1667, 0.6667, 0.263], ["H", 0.3333, 0.0, 0.263], ["H", 0.1667, 0.1667, 0.263], ["H", 0.3333, 0.5, 0.263], ["H", 0.5, 0.8333, 0.263], ["H", 0.5, 0.3333, 0.263], ["H", 0.6667, 0.6667, 0.263], ["H", 0.8333, 0.0, 0.263], ["H", 0.6667, 0.1667, 0.263], ["H", 0.8333, 0.5, 0.263], ["H", 0.0, 0.8333, 0.263], ["H", 0.0, 0.3333, 0.263], ["O", 0.1076, 0.7839, 0.9108], ["Al", 0.2811, 0.8817, 0.9284], ["Mg", 0.4614, 0.9055, 0.8254], ["Mg", 0.5678, 0.2409, 0.8348], ["Al", 0.6732, 0.8431, 0.884], ["O", 0.5097, 0.7991, 0.8652], ["O", 0.2045, 0.681, 0.7657], ["O", 0.3182, 0.8816, 0.8625], ["O", 0.7977, 0.9852, 0.7485], ["O", 0.1632, 0.0145, 0.703], ["O", 0.9383, 0.5212, 0.8815], ["O", 0.7791, 0.3534, 0.8127], ["O", 0.6697, 0.0014, 0.698], ["Al", 0.7669, 0.9702, 0.7872], ["Al", 0.6538, 0.8494, 0.7195], ["O", 0.8774, 0.9079, 0.8039], ["Al", 0.3592, 0.1416, 0.7874], ["O", 0.5528, 0.3882, 0.9085], ["Al", 0.4782, 0.9455, 0.8849], ["Mg", 0.6321, 0.1455, 0.6755], ["O", 0.214, 0.5619, 0.8752], ["Al", 0.1786, 0.203, 0.9451], ["O", 0.4906, 0.5055, 0.6485], ["O", 0.3695, 0.6663, 0.964], ["O", 0.4779, 0.1691, 0.6961], ["O", 0.5036, 0.7735, 0.7461], ["O", 0.7403, 0.2885, 0.9133], ["Al", 0.4993, 0.3335, 0.9451], ["O", 0.1902, 0.1262, 0.7989], ["O", 0.4006, 0.4637, 0.7649], ["Al", 0.3272, 0.7098, 0.735], ["Al", 0.879, 0.4639, 0.8424], ["Al", 0.7077, 0.6851, 0.6782], ["O", 0.855, 0.7135, 0.9664], ["O", 0.7051, 0.8412, 0.6484], ["Mg", 0.2666, 0.0186, 0.8461], ["O", 0.4864, 0.9918, 0.6488], ["O", 0.0789, 0.4036, 0.7949], ["O", 0.6152, 0.599, 0.8064], ["Al", 0.4, 0.3319, 0.8839], ["Al", 0.8861, 0.3069, 0.791], ["O", 0.0376, 0.0427, 0.9618], ["Al", 0.8037, 0.4737, 0.6703], ["O", 0.1722, 0.8373, 0.9629], ["O", 0.6245, 0.2945, 0.964], ["O", 0.9218, 0.3086, 0.8549], ["Al", 0.5624, 0.4581, 0.7803], ["Mg", 0.4949, 0.6816, 0.787], ["Al", 0.3297, 0.0432, 0.7179], ["O", 0.0541, 0.9005, 0.8389], ["O", 0.8202, 0.1515, 0.6484], ["O", 0.9546, 0.154, 0.6959], ["O", 0.6638, 0.8118, 0.9649], ["Mg", 0.017, 0.0549, 0.7249], ["O", 0.8038, 0.6043, 0.9204], ["O", 0.6801, 0.5058, 0.6922], ["O", 0.1721, 0.86, 0.6501], ["Al", 0.824, 0.0028, 0.6731], ["Mg", 0.1263, 0.7141, 0.8696], ["O", 0.3363, 0.1983, 0.9637], ["O", 0.2841, 0.8442, 0.7175], ["Al", 0.8825, 0.8877, 0.8434], ["O", 0.1846, 0.3491, 0.9647], ["O", 0.6702, 0.4462, 0.752], ["O", 0.066, 0.382, 0.9174], ["O", 0.5988, 0.8763, 0.8026], ["Mg", 0.2482, 0.5527, 0.9284], ["O", 0.3805, 0.1533, 0.749], ["Al", 0.3735, 0.6199, 0.8555], ["Mg", 0.8204, 0.1622, 0.7252], ["Al", 0.1547, 0.0114, 0.6645], ["Al", 0.0369, 0.4216, 0.8823], ["O", 0.9992, 0.0061, 0.6487], ["O", 0.4385, 0.0482, 0.9157], ["O", 0.2714, 0.5501, 0.7127], ["O", 0.4481, 0.5004, 0.8618], ["O", 0.5525, 0.6846, 0.6948], ["O", 0.1361, 0.2494, 0.7447], ["Al", 0.2856, 0.4029, 0.7309], ["Al", 0.6271, 0.1219, 0.9338], ["O", 0.8415, 0.3079, 0.7539], ["Mg", 0.9925, 0.3243, 0.6716], ["O", 0.38, 0.3857, 0.7005], ["O", 0.8374, 0.1365, 0.8067], ["O", 0.8031, 0.1725, 0.962], ["O", 0.3406, 0.665, 0.6522], ["Al", 0.3859, 0.5458, 0.6781], ["O", 0.6062, 0.7208, 0.9155], ["O", 0.826, 0.998, 0.8634], ["O", 0.8056, 0.3422, 0.6978], ["O", 0.3639, 0.7781, 0.9179], ["O", 0.174, 0.3654, 0.6506], ["O", 0.5199, 0.9787, 0.9636], ["O", 0.3763, 0.0176, 0.8092], ["O", 0.4907, 0.3064, 0.8021], ["Al", 0.0565, 0.9417, 0.7984], ["O", 0.6077, 0.0819, 0.8542], ["O", 0.9912, 0.538, 0.9612], ["O", 0.3106, 0.1598, 0.6473], ["O", 0.6337, 0.9725, 0.9114], ["O", 0.3354, 0.6447, 0.8175], ["O", 0.0798, 0.8724, 0.7654], ["O", 0.2711, 0.2757, 0.9124], ["Al", 0.7427, 0.446, 0.8973], ["Mg", 0.5198, 0.3386, 0.7231], ["Al", 0.1618, 0.5899, 0.8021], ["Al", 0.7902, 0.1297, 0.8461], ["Al", 0.626, 0.5672, 0.8447], ["Mg", 0.9059, 0.3484, 0.9398], ["O", 0.6574, 0.3282, 0.6476], ["Al", 0.6939, 0.6664, 0.9421], ["Mg", 0.3259, 0.8293, 0.6702], ["O", 0.5433, 0.5063, 0.9634], ["O", 0.741, 0.7374, 0.8616], ["Mg", 0.4759, 0.3256, 0.6678], ["O", 0.0464, 0.6101, 0.8276], ["O", 0.9646, 0.6087, 0.7269], ["O", 0.8223, 0.6492, 0.6499], ["Al", 0.818, 0.4393, 0.7338], ["Al", 0.9797, 0.6901, 0.9399], ["O", 0.3959, 0.2079, 0.8596], ["Al", 0.5263, 0.8175, 0.9398], ["Al", 0.1023, 0.749, 0.745], ["O", 0.8172, 0.8569, 0.6992], ["O", 0.9649, 0.4851, 0.6507], ["Mg", 0.185, 0.2989, 0.7861], ["O", 0.7032, 0.457, 0.8565]]}, "structure_after_r2scan": {"lattice_angstrom": [[9.228, 5.328, 0.0], [-9.228, 5.328, 0.0], [0.0, 0.0, 44.757]], "sites_fractional": [["Si", 0.9897, 0.4938, 0.614], ["Si", 0.1624, 0.8324, 0.6124], ["Si", 0.9936, 0.9982, 0.6112], ["Si", 0.1653, 0.3364, 0.6145], ["Si", 0.3316, 0.6614, 0.6141], ["Si", 0.3242, 0.161, 0.6104], ["Si", 0.4945, 0.4983, 0.6113], ["Si", 0.667, 0.8298, 0.612], ["Si", 0.4936, 0.9939, 0.6121], ["Si", 0.6602, 0.3267, 0.6105], ["Si", 0.8265, 0.6602, 0.6127], ["Si", 0.8258, 0.1595, 0.6117], ["C", 0.1623, 0.6629, 0.6009], ["C", 0.3285, 0.9962, 0.5974], ["C", 0.1606, 0.1667, 0.5982], ["C", 0.3293, 0.4981, 0.5981], ["C", 0.4972, 0.8283, 0.599], ["C", 0.4939, 0.3296, 0.5982], ["C", 0.663, 0.6624, 0.5979], ["C", 0.8295, 0.9973, 0.5972], ["C", 0.6609, 0.1612, 0.5978], ["C", 0.8281, 0.4961, 0.598], ["C", 0.9945, 0.8295, 0.5989], ["C", 0.9953, 0.3303, 0.5996], ["Si", 0.166, 0.6658, 0.5571], ["Si", 0.3325, 0.9991, 0.5558], ["Si", 0.1653, 0.1673, 0.5561], ["Si", 0.3324, 0.4999, 0.5562], ["Si", 0.4994, 0.832, 0.5565], ["Si", 0.4988, 0.3327, 0.5559], ["Si", 0.6661, 0.6659, 0.556], ["Si", 0.8329, 0.9997, 0.5556], ["Si", 0.6657, 0.1654, 0.5558], ["Si", 0.8328, 0.4995, 0.556], ["Si", 0.9989, 0.8324, 0.5563], ["Si", 0.9995, 0.3329, 0.5568], ["C", 0.1667, 0.5, 0.5421], ["C", 0.3333, 0.8333, 0.5421], ["C", 0.1667, 1.0, 0.5421], ["C", 0.3333, 0.3333, 0.5421], ["C", 0.5, 0.6667, 0.5421], ["C", 0.5, 0.1667, 0.5421], ["C", 0.6667, 0.5, 0.5421], ["C", 0.8333, 0.8333, 0.5421], ["C", 0.6667, 1.0, 0.5421], ["C", 0.8333, 0.3333, 0.5421], ["C", 0.0, 0.6667, 0.5421], ["C", 0.0, 0.1667, 0.5421], ["Si", 0.1667, 0.5, 0.4998], ["Si", 0.3333, 0.8333, 0.4998], ["Si", 0.1667, 1.0, 0.4998], ["Si", 0.3333, 0.3333, 0.4998], ["Si", 0.5, 0.6667, 0.4998], ["Si", 0.5, 0.1667, 0.4998], ["Si", 0.6667, 0.5, 0.4998], ["Si", 0.8333, 0.8333, 0.4998], ["Si", 0.6667, 1.0, 0.4998], ["Si", 0.8333, 0.3333, 0.4998], ["Si", 0.0, 0.6667, 0.4998], ["Si", 0.0, 0.1667, 0.4998], ["C", 0.1667, 0.6667, 0.4857], ["C", 0.3333, 0.0, 0.4857], ["C", 0.1667, 0.1667, 0.4857], ["C", 0.3333, 0.5, 0.4857], ["C", 0.5, 0.8333, 0.4857], ["C", 0.5, 0.3333, 0.4857], ["C", 0.6667, 0.6667, 0.4857], ["C", 0.8333, 0.0, 0.4857], ["C", 0.6667, 0.1667, 0.4857], ["C", 0.8333, 0.5, 0.4857], ["C", 0.0, 0.8333, 0.4857], ["C", 0.0, 0.3333, 0.4857], ["Si", 0.1667, 0.6667, 0.4435], ["Si", 0.3333, 0.0, 0.4435], ["Si", 0.1667, 0.1667, 0.4435], ["Si", 0.3333, 0.5, 0.4435], ["Si", 0.5, 0.8333, 0.4435], ["Si", 0.5, 0.3333, 0.4435], ["Si", 0.6667, 0.6667, 0.4435], ["Si", 0.8333, 0.0, 0.4435], ["Si", 0.6667, 0.1667, 0.4435], ["Si", 0.8333, 0.5, 0.4435], ["Si", 0.0, 0.8333, 0.4435], ["Si", 0.0, 0.3333, 0.4435], ["C", 1.0, 0.5, 0.4296], ["C", 0.1667, 0.8333, 0.4296], ["C", 0.0, 0.0, 0.4296], ["C", 0.1667, 0.3333, 0.4296], ["C", 0.3333, 0.6667, 0.4296], ["C", 0.3333, 0.1667, 0.4296], ["C", 0.5, 0.5, 0.4296], ["C", 0.6667, 0.8333, 0.4296], ["C", 0.5, 1.0, 0.4296], ["C", 0.6667, 0.3333, 0.4296], ["C", 0.8333, 0.6667, 0.4296], ["C", 0.8333, 0.1667, 0.4296], ["Si", 1.0, 0.5, 0.3873], ["Si", 0.1667, 0.8333, 0.3873], ["Si", 0.0, 0.0, 0.3873], ["Si", 0.1667, 0.3333, 0.3873], ["Si", 0.3333, 0.6667, 0.3873], ["Si", 0.3333, 0.1667, 0.3873], ["Si", 0.5, 0.5, 0.3873], ["Si", 0.6667, 0.8333, 0.3873], ["Si", 0.5, 1.0, 0.3873], ["Si", 0.6667, 0.3333, 0.3873], ["Si", 0.8333, 0.6667, 0.3873], ["Si", 0.8333, 0.1667, 0.3873], ["C", 0.1667, 0.6667, 0.3732], ["C", 0.3333, 0.0, 0.3732], ["C", 0.1667, 0.1667, 0.3732], ["C", 0.3333, 0.5, 0.3732], ["C", 0.5, 0.8333, 0.3732], ["C", 0.5, 0.3333, 0.3732], ["C", 0.6667, 0.6667, 0.3732], ["C", 0.8333, 0.0, 0.3732], ["C", 0.6667, 0.1667, 0.3732], ["C", 0.8333, 0.5, 0.3732], ["C", 0.0, 0.8333, 0.3732], ["C", 0.0, 0.3333, 0.3732], ["H", 0.1667, 0.6667, 0.3493], ["H", 0.3333, 0.0, 0.3493], ["H", 0.1667, 0.1667, 0.3493], ["H", 0.3333, 0.5, 0.3493], ["H", 0.5, 0.8333, 0.3493], ["H", 0.5, 0.3333, 0.3493], ["H", 0.6667, 0.6667, 0.3493], ["H", 0.8333, 0.0, 0.3493], ["H", 0.6667, 0.1667, 0.3493], ["H", 0.8333, 0.5, 0.3493], ["H", 0.0, 0.8333, 0.3493], ["H", 0.0, 0.3333, 0.3493], ["Si", 0.0009, 0.5079, 0.999], ["Si", 0.1728, 0.8362, 0.999], ["Si", 0.0085, 0.0079, 0.9982], ["Si", 0.1726, 0.3392, 0.0005], ["Si", 0.3426, 0.6671, 0.0006], ["Si", 0.336, 0.172, 0.0007], ["Si", 0.5087, 0.5034, 0.0015], ["Si", 0.6705, 0.8333, 0.0004], ["Si", 0.5071, 0.9995, 0.9989], ["Si", 0.6664, 0.331, 0.0014], ["Si", 0.8406, 0.6765, 0.0024], ["Si", 0.8315, 0.165, 0.9983], ["C", 0.1722, 0.6688, 0.013], ["C", 0.3391, 0.0038, 0.012], ["C", 0.1705, 0.1713, 0.0145], ["C", 0.3399, 0.5015, 0.0147], ["C", 0.5048, 0.8352, 0.0145], ["C", 0.5023, 0.3349, 0.015], ["C", 0.6715, 0.6696, 0.0153], ["C", 0.838, 0.0014, 0.0127], ["C", 0.6684, 0.1664, 0.0145], ["C", 0.8341, 0.5031, 0.0138], ["C", 0.0093, 0.8407, 0.014], ["C", 0.0015, 0.3376, 0.012], ["Si", 0.1674, 0.6667, 0.0558], ["Si", 0.3344, 0.0006, 0.0555], ["Si", 0.167, 0.1672, 0.0563], ["Si", 0.3345, 0.4999, 0.0566], ["Si", 0.501, 0.8339, 0.0563], ["Si", 0.4998, 0.3333, 0.0568], ["Si", 0.6671, 0.6671, 0.0569], ["Si", 0.8342, 0.0002, 0.0555], ["Si", 0.6665, 0.1659, 0.0562], ["Si", 0.8333, 0.5001, 0.0563], ["Si", 0.0022, 0.8354, 0.0561], ["Si", 0.9998, 0.3341, 0.0553], ["C", 0.1667, 0.5, 0.0702], ["C", 0.3333, 0.8333, 0.0702], ["C", 0.1667, 1.0, 0.0702], ["C", 0.3333, 0.3333, 0.0702], ["C", 0.5, 0.6667, 0.0702], ["C", 0.5, 0.1667, 0.0702], ["C", 0.6667, 0.5, 0.0702], ["C", 0.8333, 0.8333, 0.0702], ["C", 0.6667, 1.0, 0.0702], ["C", 0.8333, 0.3333, 0.0702], ["C", 0.0, 0.6667, 0.0702], ["C", 0.0, 0.1667, 0.0702], ["Si", 0.1667, 0.5, 0.1125], ["Si", 0.3333, 0.8333, 0.1125], ["Si", 0.1667, 1.0, 0.1125], ["Si", 0.3333, 0.3333, 0.1125], ["Si", 0.5, 0.6667, 0.1125], ["Si", 0.5, 0.1667, 0.1125], ["Si", 0.6667, 0.5, 0.1125], ["Si", 0.8333, 0.8333, 0.1125], ["Si", 0.6667, 1.0, 0.1125], ["Si", 0.8333, 0.3333, 0.1125], ["Si", 0.0, 0.6667, 0.1125], ["Si", 0.0, 0.1667, 0.1125], ["C", 0.1667, 0.6667, 0.1266], ["C", 0.3333, 0.0, 0.1266], ["C", 0.1667, 0.1667, 0.1266], ["C", 0.3333, 0.5, 0.1266], ["C", 0.5, 0.8333, 0.1266], ["C", 0.5, 0.3333, 0.1266], ["C", 0.6667, 0.6667, 0.1266], ["C", 0.8333, 0.0, 0.1266], ["C", 0.6667, 0.1667, 0.1266], ["C", 0.8333, 0.5, 0.1266], ["C", 0.0, 0.8333, 0.1266], ["C", 0.0, 0.3333, 0.1266], ["Si", 0.1667, 0.6667, 0.1688], ["Si", 0.3333, 0.0, 0.1688], ["Si", 0.1667, 0.1667, 0.1688], ["Si", 0.3333, 0.5, 0.1688], ["Si", 0.5, 0.8333, 0.1688], ["Si", 0.5, 0.3333, 0.1688], ["Si", 0.6667, 0.6667, 0.1688], ["Si", 0.8333, 0.0, 0.1688], ["Si", 0.6667, 0.1667, 0.1688], ["Si", 0.8333, 0.5, 0.1688], ["Si", 0.0, 0.8333, 0.1688], ["Si", 0.0, 0.3333, 0.1688], ["C", 1.0, 0.5, 0.1827], ["C", 0.1667, 0.8333, 0.1827], ["C", 0.0, 0.0, 0.1827], ["C", 0.1667, 0.3333, 0.1827], ["C", 0.3333, 0.6667, 0.1827], ["C", 0.3333, 0.1667, 0.1827], ["C", 0.5, 0.5, 0.1827], ["C", 0.6667, 0.8333, 0.1827], ["C", 0.5, 1.0, 0.1827], ["C", 0.6667, 0.3333, 0.1827], ["C", 0.8333, 0.6667, 0.1827], ["C", 0.8333, 0.1667, 0.1827], ["Si", 1.0, 0.5, 0.225], ["Si", 0.1667, 0.8333, 0.225], ["Si", 0.0, 0.0, 0.225], ["Si", 0.1667, 0.3333, 0.225], ["Si", 0.3333, 0.6667, 0.225], ["Si", 0.3333, 0.1667, 0.225], ["Si", 0.5, 0.5, 0.225], ["Si", 0.6667, 0.8333, 0.225], ["Si", 0.5, 1.0, 0.225], ["Si", 0.6667, 0.3333, 0.225], ["Si", 0.8333, 0.6667, 0.225], ["Si", 0.8333, 0.1667, 0.225], ["C", 0.1667, 0.6667, 0.2391], ["C", 0.3333, 0.0, 0.2391], ["C", 0.1667, 0.1667, 0.2391], ["C", 0.3333, 0.5, 0.2391], ["C", 0.5, 0.8333, 0.2391], ["C", 0.5, 0.3333, 0.2391], ["C", 0.6667, 0.6667, 0.2391], ["C", 0.8333, 0.0, 0.2391], ["C", 0.6667, 0.1667, 0.2391], ["C", 0.8333, 0.5, 0.2391], ["C", 0.0, 0.8333, 0.2391], ["C", 0.0, 0.3333, 0.2391], ["H", 0.1667, 0.6667, 0.263], ["H", 0.3333, 0.0, 0.263], ["H", 0.1667, 0.1667, 0.263], ["H", 0.3333, 0.5, 0.263], ["H", 0.5, 0.8333, 0.263], ["H", 0.5, 0.3333, 0.263], ["H", 0.6667, 0.6667, 0.263], ["H", 0.8333, 0.0, 0.263], ["H", 0.6667, 0.1667, 0.263], ["H", 0.8333, 0.5, 0.263], ["H", 0.0, 0.8333, 0.263], ["H", 0.0, 0.3333, 0.263], ["O", 0.0872, 0.7498, 0.9101], ["Al", 0.2604, 0.8488, 0.927], ["Mg", 0.4377, 0.8709, 0.8231], ["Mg", 0.5424, 0.2019, 0.8341], ["Al", 0.6517, 0.805, 0.8823], ["O", 0.4852, 0.7569, 0.8646], ["O", 0.1895, 0.6517, 0.7652], ["O", 0.2928, 0.8378, 0.8599], ["O", 0.7813, 0.959, 0.748], ["O", 0.1543, 0.9968, 0.7024], ["O", 0.9114, 0.4875, 0.8808], ["O", 0.7525, 0.3122, 0.813], ["O", 0.658, 0.9834, 0.6975], ["Al", 0.7474, 0.9377, 0.7865], ["Al", 0.6387, 0.8278, 0.7185], ["O", 0.8573, 0.8734, 0.8027], ["Al", 0.3395, 0.1149, 0.7872], ["O", 0.5278, 0.3619, 0.9089], ["Al", 0.4499, 0.8983, 0.8825], ["Mg", 0.6271, 0.1342, 0.6752], ["O", 0.1828, 0.5226, 0.872], ["Al", 0.1731, 0.1926, 0.9446], ["O", 0.4876, 0.4969, 0.6481], ["O", 0.3634, 0.6577, 0.9647], ["O", 0.4674, 0.1498, 0.696], ["O", 0.4886, 0.7488, 0.7451], ["O", 0.708, 0.2566, 0.9125], ["Al", 0.5093, 0.335, 0.947], ["O", 0.1692, 0.0974, 0.798], ["O", 0.3865, 0.4361, 0.7631], ["Al", 0.3124, 0.6843, 0.7341], ["Al", 0.8539, 0.4268, 0.842], ["Al", 0.6924, 0.6666, 0.6772], ["O", 0.8507, 0.7042, 0.9658], ["O", 0.6981, 0.8318, 0.6477], ["Mg", 0.2465, 0.9838, 0.8464], ["O", 0.4831, 0.9849, 0.6481], ["O", 0.0558, 0.3698, 0.7943], ["O", 0.597, 0.5696, 0.8055], ["Al", 0.3743, 0.2975, 0.8838], ["Al", 0.8633, 0.2727, 0.7909], ["O", 0.0368, 0.0352, 0.9622], ["Al", 0.7972, 0.4628, 0.6703], ["O", 0.1669, 0.8259, 0.9622], ["O", 0.6458, 0.3163, 0.965], ["O", 0.8945, 0.2704, 0.8561], ["Al", 0.545, 0.4285, 0.7798], ["Mg", 0.4758, 0.6496, 0.7859], ["Al", 0.3188, 0.0233, 0.7179], ["O", 0.0343, 0.8694, 0.8382], ["O", 0.8144, 0.1421, 0.6483], ["O", 0.9437, 0.1362, 0.6955], ["O", 0.6574, 0.8037, 0.9641], ["Mg", 0.0026, 0.0297, 0.7235], ["O", 0.7843, 0.5739, 0.9213], ["O", 0.6682, 0.4895, 0.6917], ["O", 0.1695, 0.8529, 0.6496], ["Al", 0.813, 0.9873, 0.6726], ["Mg", 0.1012, 0.6741, 0.8683], ["O", 0.3402, 0.1987, 0.963], ["O", 0.2709, 0.8225, 0.7177], ["Al", 0.8599, 0.8504, 0.8421], ["O", 0.1894, 0.3464, 0.964], ["O", 0.6557, 0.4199, 0.7518], ["O", 0.0357, 0.3649, 0.9195], ["O", 0.5788, 0.8434, 0.8017], ["Mg", 0.218, 0.5174, 0.9343], ["O", 0.3672, 0.1312, 0.7491], ["Al", 0.3459, 0.5802, 0.8543], ["Mg", 0.8087, 0.1382, 0.7253], ["Al", 0.151, 0.0027, 0.664], ["Al", 0.0113, 0.3872, 0.8831], ["O", 0.9954, 0.9985, 0.6484], ["O", 0.4112, 0.0079, 0.9115], ["O", 0.2541, 0.5252, 0.7115], ["O", 0.4231, 0.4636, 0.8604], ["O", 0.5372, 0.666, 0.6935], ["O", 0.1199, 0.2246, 0.7433], ["Al", 0.2694, 0.3776, 0.7295], ["Al", 0.5933, 0.0826, 0.9277], ["O", 0.8231, 0.2808, 0.7538], ["Mg", 0.986, 0.3127, 0.6722], ["O", 0.3667, 0.3652, 0.6991], ["O", 0.8177, 0.1028, 0.8063], ["O", 0.8094, 0.159, 0.9629], ["O", 0.3349, 0.6571, 0.6515], ["Al", 0.369, 0.5254, 0.6764], ["O", 0.594, 0.6955, 0.9154], ["O", 0.8019, 0.9595, 0.8621], ["O", 0.7963, 0.3267, 0.6972], ["O", 0.3429, 0.7434, 0.9171], ["O", 0.1745, 0.3628, 0.6509], ["O", 0.5135, 0.979, 0.9622], ["O", 0.3605, 0.9933, 0.809], ["O", 0.4704, 0.2792, 0.8022], ["Al", 0.0384, 0.9121, 0.7979], ["O", 0.5825, 0.0401, 0.8531], ["O", 0.986, 0.5265, 0.9618], ["O", 0.3062, 0.1525, 0.6471], ["O", 0.6104, 0.9384, 0.9095], ["O", 0.314, 0.6093, 0.8162], ["O", 0.0696, 0.8474, 0.7652], ["O", 0.2332, 0.2448, 0.9091], ["Al", 0.7183, 0.419, 0.8964], ["Mg", 0.5044, 0.319, 0.7229], ["Al", 0.1393, 0.5558, 0.8014], ["Al", 0.7668, 0.093, 0.8454], ["Al", 0.6002, 0.5298, 0.8435], ["Mg", 0.8697, 0.3301, 0.9411], ["O", 0.6528, 0.3193, 0.6473], ["Al", 0.6883, 0.6552, 0.9426], ["Mg", 0.3244, 0.8219, 0.6696], ["O", 0.5389, 0.5028, 0.964], ["O", 0.7186, 0.6994, 0.8605], ["Mg", 0.4737, 0.3159, 0.6675], ["O", 0.0184, 0.5729, 0.826], ["O", 0.9512, 0.5847, 0.7271], ["O", 0.8133, 0.6381, 0.6496], ["Al", 0.8046, 0.415, 0.7337], ["Al", 0.9638, 0.6652, 0.9398], ["O", 0.3753, 0.1734, 0.8601], ["Al", 0.511, 0.7886, 0.9385], ["Al", 0.0908, 0.7243, 0.7449], ["O", 0.8038, 0.8382, 0.6984], ["O", 0.9589, 0.476, 0.6507], ["Mg", 0.1632, 0.2684, 0.7848], ["O", 0.6775, 0.4218, 0.856]]}, "definitions": "The barrier for holes is the channel's valence edge less the insulator's, and that for electrons is the insulator's conduction edge less the channel's. By our own rule, the glass's valence edge passes over one filled level for every 20 anions, which in oxides usually puts it 0.2 to 0.7 eV under the highest, and with nitrogen can put it further. Its conduction edge passes over up to as many empty levels that are spread over fewer than ten atoms.", "notes_on_the_results": {"known_limit": "Against 12 measured cases on GaN and SiC, ten of this method's conduction edges were within about 0.8 eV, as often high as low. MgO's was about 3 eV too low, and that of an oxide of Al and Ti 1.5 eV too high. So a change in the barrier for electrons between insulators was no better than predicting none. "}, "run_times": ["r²SCAN and HSE06 on the channel's crystal (8 atoms): 8 s on 16 vCPUs (Intel Xeon).", "melt, quench and vibrations of the glass with PET-MAD, 6 runs (127 atoms): 1,155 to 2,069 s each on 4 vCPUs (AMD EPYC, Intel Xeon).", "r²SCAN relaxation of the glass in the DFT code, 6 runs (127 atoms): 81 to 301 s each on 16 vCPUs (AMD EPYC, Intel Xeon).", "levels of the glass in the DFT code, once with HSE06 and twice with dielectric-dependent PBE0, 6 runs (127 atoms): 262 to 543 s each on 16 vCPUs (Intel Xeon).", "melt and quench of the insulator on the channel with PET-MAD, 10 runs (295 atoms): 669 to 1,123 s each on 16 vCPUs (AMD EPYC, Intel Xeon).", "r²SCAN relaxation of the stack in the DFT code, 10 runs (391 atoms): 143 to 225 s each on 16 vCPUs (AMD EPYC, Intel Xeon)."]}